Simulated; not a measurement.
{"formula": "Ag3SbS4", "space_group": "I-42m", "property": "infrared spectrum", "method": {"name": "r²SCAN, from the harmonic vibrations at Γ and the Born charges", "program": "dft", "known_error": "In our tests of r²SCAN on 200 measured infrared and Raman lines of 41 crystals, half of the frequencies were within 1.6% and nine in ten within 7%, soft ones worst, but no intensity was compared with a measurement."}, "notes": ["By symmetry, the optical modes are 2A1 + 2B1, seen in Raman spectra alone; 4B2 + 6E, seen in both Raman and infrared spectra; and A2, seen in neither.", "Only a few kinds of bond are examined in naming a mode's motion, so it may also stretch others.", "The lines are at their harmonic, transverse frequencies. Stability away from Γ wasn't calculated. Intensities are areas, averaged over directions and for a mole of the formula as it's written. A relative one has the largest as 100, and is null where symmetry forbids the line. Brackets give the direction of the field that is absorbed. Only the main shares of the kinetic energy are given.", "The values leave out spin–orbit coupling.", "The remaining notes are on the crystal's structure and ground state.", "r²SCAN puts Cu's and Ag's filled d levels too high, so such a compound's gap is typically 0.6 to 1.1 eV too narrow, and can close."], "caution": "Some of these results are doubtful; see the notes after them.", "values": {"infrared_active_lines": 10, "strongest_line_cm-1": 334, "its_intensity_km_per_mol": 707, "total_intensity_km_per_mol": 1622, "highest_polar_longitudinal_frequency_cm-1": 355, "lines": [{"frequency_cm-1": 16, "symmetry": "E (⊥ c)", "relative_intensity": 0, "raman_active": true, "kinetic_energy": "Ag 86%"}, {"frequency_cm-1": 41, "symmetry": "B1", "relative_intensity": null, "raman_active": true, "kinetic_energy": "Ag 91%"}, {"frequency_cm-1": 55, "symmetry": "B2 (∥ c)", "relative_intensity": 0, "raman_active": true, "kinetic_energy": "Ag 78%, Sb 17%"}, {"frequency_cm-1": 57, "symmetry": "E (⊥ c)", "relative_intensity": 1, "raman_active": true, "kinetic_energy": "Ag 75%, Sb 19%"}, {"frequency_cm-1": 106, "symmetry": "E (⊥ c)", "relative_intensity": 8, "raman_active": true, "kinetic_energy": "Ag 60%, Sb 28%"}, {"frequency_cm-1": 116, "symmetry": "B2 (∥ c)", "relative_intensity": 4, "raman_active": true, "kinetic_energy": "Ag 58%, Sb 30%"}, {"frequency_cm-1": 197, "symmetry": "B2 (∥ c)", "relative_intensity": 14, "raman_active": true, "kinetic_energy": "S 85%", "motion": "stretches Ag–S"}, {"frequency_cm-1": 201, "symmetry": "E (⊥ c)", "relative_intensity": 47, "raman_active": true, "kinetic_energy": "S 81%", "motion": "stretches Ag–S"}, {"frequency_cm-1": 211, "symmetry": "E (⊥ c)", "relative_intensity": 2, "raman_active": true, "kinetic_energy": "S 87%", "motion": "stretches Ag–S"}, {"frequency_cm-1": 222, "symmetry": "A2", "relative_intensity": null, "raman_active": false, "kinetic_energy": "S 100%", "motion": "stretches Ag–S"}, {"frequency_cm-1": 232, "symmetry": "A1", "relative_intensity": null, "raman_active": true, "kinetic_energy": "S 100%", "motion": "stretches Ag–S"}, {"frequency_cm-1": 254, "symmetry": "B1", "relative_intensity": null, "raman_active": true, "kinetic_energy": "S 91%", "motion": "stretches Ag–S"}, {"frequency_cm-1": 323, "symmetry": "A1", "relative_intensity": null, "raman_active": true, "kinetic_energy": "S 100%", "motion": "stretches Sb–S"}, {"frequency_cm-1": 334, "symmetry": "E (⊥ c)", "relative_intensity": 100, "raman_active": true, "kinetic_energy": "S 78%, Sb 22%", "motion": "stretches Sb–S"}, {"frequency_cm-1": 338, "symmetry": "B2 (∥ c)", "relative_intensity": 53, "raman_active": true, "kinetic_energy": "S 77%, Sb 23%", "motion": "stretches Sb–S"}]}, "structure": {"cell": {"a": 5.813, "c": 11.484}, "sites": [["Ag", "2a", 0, 0, 0], ["Ag", "4d", 0, 0.5, 0.25], ["Sb", "2b", 0, 0, 0.5], ["S", "8i", 0.2356, 0.2356, 0.3796]], "relaxed_in": "r²SCAN", "starting_structure": "a calculated one from the Open Quantum Materials Database"}, "ground_state": {"method": "r²SCAN", "program": "dft", "energy_above_hull_meV_per_atom": 14, "magnetic_order": "none"}, "notes_on_the_results": {"notes": ["The Born charges, as means over directions and each element's atoms, are 1.18 for Ag, 3.21 for Sb and −1.69 for S. A line's dipole needn't follow from the mean Born charges, since their principal values run from 0.82 to 1.33 for Ag and from −2.78 to −1.13 for S.", "The lowest vibration at Γ, at 16 cm⁻¹, is too near zero to tell whether the crystal would distort."]}, "run_times": {"this_property": ["r²SCAN DFPT Γ-point phonons, permittivity and Born charges with their ground state (8 atoms, 200 k-points, further k-points of its own for the field's response): 49 s on 16 vCPUs (AMD EPYC)."]}}